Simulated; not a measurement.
{"material": "amorphous SiO₂/largely crystalline HfO₂ with an oxide layer of 50% Sr and 50% Zr, at 10.9×10¹⁴ cations/cm²", "family": "thinner and thicker dipole layers between amorphous silica and largely crystalline hafnia", "design": {"dopant": "Zr", "codopant": "Sr", "share": 50, "cations": 12}, "added_cations_1e14_per_cm2": {"Sr": 5.44, "Zr": 5.44}, "method": "Learned potentials made this structure. NEP89 quenched the two films, and PET-MAD relaxed them, and then, with every mass set to 25 u, melted the middle of the stack at 5000 K, held it at 3200 K for 4.5 ps, cooled it to 1400 K in 9 ps and then to 100 K, and relaxed it. r²SCAN at 500 eV (PAW, Γ point, dipole correction) then relaxed it for up to 12 steps, towards 0.12 eV/Å. Atoms tagged 0 stayed where the potentials put them, and those tagged 2 moved as one body. The undoped stacks' and crystalline oxides' values were calculated beforehand in the DFT code, with the same PAW files. A threshold shift is the vacuum step of a blank, which is the same stack with a layer of HfO₂, less this stack's. The blank's layer has as many cations as this one. What HSE06 adds to the blank is taken from a blank with eight. No cell was tested for whether bonds still join the silica to the hafnia.", "check_against_measurements": "At this dose the method failed its check. With La, Al and Y, mean shifts from the blank were 0.37 V off, where predicting no shift gives 0.29, though the three came out in the measured order. From the stack with no layer, which wasn't the check's zero, they were 0.20 V off. The measured values were interpolated or scaled from other doses, and the other elements and quantities are unchecked at this one. Measured with Sr alone, in other stacks: the most negative of five caps of unknown dose (Kirsch et al., Applied Physics Letters, 2008), whose shifts were 0.25 to 0.6 V in size (Sivasubramani et al., VLSI Symposium 2007). No measured shift was compared for Zr.", "limits": "There is no silicon channel, gate metal or fixed charge, and the layer was put at the interface by hand. The potentials have no explicit long-range electrostatics. PET-MAD's energies favour large dipoles more than r²SCAN's do, so it probably exaggerates differences between layers. The slab's free faces can set its gap. The melt's height is fixed by an assumed volume for each oxide, which the added thickness mostly repeats.", "note": "This is one small glass. Its step scatters from glass to glass by 0.6 to 1.2 V, depending on the layer, so only the mean of many is a prediction. A state's shares are as the DFT code divides it among the atoms, and another division would give other shares.", "zero_of_the_shifts": "The blank only adds HfO₂ to HfO₂, which should shift nothing, yet its vacuum step lies 0.41 ± 0.05 V from that of the stack with no layer, for an unknown cause. So the zero of these shifts is unsure by about that much, and those from the blank were mostly more negative than the measured ones.", "threshold_shift_of_all_cells_V": {"mean": -0.906, "standard_error": 0.074, "cells": 127, "mean_from_the_stack_with_no_layer": -0.501}, "r2SCAN": {"vacuum_step_hafnia_less_silica_eV": -1.476, "slab_gap_eV": 3.731, "highest_filled_state_shares": {"O": 0.94, "Si": 0.05, "Hf": 0.0, "Sr": 0.01, "Zr": 0.0}, "lowest_empty_state_shares": {"O": 0.41, "Si": 0.0, "Hf": 0.59, "Sr": 0.0, "Zr": 0.0}, "threshold_shift_V": -0.595, "largest_force_left_eV_per_angstrom": 0.43, "dopants": {"Sr": {"effective_coordination_number": 5.48, "oxygen_bond_angstrom": 2.534, "share_of_its_oxygens_on_Si": 0.36, "share_of_its_oxygens_on_Hf": 0.5}, "Zr": {"effective_coordination_number": 4.77, "oxygen_bond_angstrom": 2.049, "share_of_its_oxygens_on_Si": 0.32, "share_of_its_oxygens_on_Hf": 0.54}}, "Si_O_Si_bridges": 42, "oxygens_on_one_Si": 12, "O_O_bonds": 0}, "structure_from_the_learned_potentials": {"cell_angstrom": [10.5, 10.5, 31.0], "elements": "O O O Si O O Si Si O O O O O O Si O O Si Si O O O Si O O Si Si Si Si O O O Si Si O O O O O O O O O Si O Si O O O O O O Si Si Si O Si O Si O Si O O Si O Si Si O O O O O O O Hf Hf O O O Hf O O O Hf O Hf Hf O O O O Hf O Hf O O Hf O Hf O Hf O O Hf O Hf O O O O O O Hf O O O O Hf Hf Hf O O O O O Hf O Hf O O O Hf Hf Hf O O Hf O Hf O O O O O O O Sr O Zr O Zr O O O O O Sr O O O O Zr O Sr Zr Sr Zr Sr Sr O O Zr O O", "tags": "010101000100110001111001111100000010100001110011001100111000000011110011212111122111122221111111211112222122122221112211222111121211211221221121111111111111111111111111111111", "positions_angstrom": [[1.491, 1.993, 9.055], [2.113, 4.248, 10.456], [9.067, 2.102, 5.549], [6.744, 8.75, 10.65], [9.126, 8.83, 7.707], [3.281, 6.966, 13.229], [10.117, 4.784, 8.431], [3.852, 3.66, 6.718], [1.049, 8.034, 7.774], [7.166, 7.169, 10.624], [8.272, 7.332, 5.706], [5.706, 0.946, 8.276], [7.071, 1.961, 10.21], [0.182, 10.19, 9.296], [5.2, 6.271, 7.333], [8.322, 10.027, 5.512], [3.523, 3.583, 8.278], [0.45, 1.134, 9.989], [4.099, 5.693, 13.863], [0.522, 3.472, 12.41], [9.349, 8.242, 12.35], [2.605, 4.09, 5.806], [10.39, 8.672, 8.709], [1.173, 0.968, 11.445], [0.456, 6.011, 12.003], [8.208, 2.444, 11.292], [8.012, 8.53, 13.232], [0.736, 4.585, 11.193], [1.323, 4.971, 6.18], [8.034, 4.657, 5.903], [4.728, 7.453, 6.327], [4.507, 6.543, 8.78], [7.152, 0.854, 9.027], [3.943, 8.838, 6.623], [3.016, 7.768, 10.676], [4.949, 4.838, 6.628], [10.103, 4.678, 10.024], [9.481, 3.463, 7.727], [6.614, 1.457, 5.83], [8.233, 0.871, 7.808], [0.058, 4.29, 5.441], [7.457, 9.904, 9.759], [2.391, 1.805, 13.58], [4.047, 7.97, 9.447], [1.112, 4.947, 7.808], [1.286, 8.006, 6.161], [9.565, 1.926, 10.485], [3.753, 2.182, 10.555], [4.82, 10.1, 6.196], [6.773, 6.34, 7.594], [7.952, 4.046, 11.576], [10.379, 7.731, 10.042], [9.26, 3.594, 6.11], [5.319, 1.043, 6.686], [2.79, 2.954, 9.596], [3.544, 9.565, 12.856], [1.012, 1.905, 12.758], [9.29, 6.03, 7.791], [9.034, 8.709, 6.082], [0.013, 8.662, 5.433], [8.076, 6.075, 6.71], [2.578, 8.879, 5.772], [1.52, 6.485, 5.683], [8.101, 0.973, 6.185], [6.882, 9.195, 12.223], [2.943, 8.232, 12.265], [0.128, 7.608, 11.635], [1.3, 8.418, 12.412], [3.565, 8.89, 8.202], [4.25, 2.17, 6.29], [5.214, 8.817, 10.176], [7.917, 1.744, 12.742], [6.88, 5.352, 24.861], [9.48, 0.464, 20.151], [4.168, 5.589, 24.961], [2.351, 8.702, 20.9], [4.903, 6.013, 15.209], [2.001, 4.138, 21.588], [5.031, 2.586, 14.462], [4.284, 1.686, 25.0], [8.192, 0.237, 25.003], [5.237, 10.217, 17.775], [7.359, 3.692, 21.682], [9.438, 8.92, 21.204], [2.54, 6.933, 21.945], [6.949, 7.279, 24.174], [1.385, 3.545, 23.392], [5.246, 7.302, 25.394], [10.465, 3.469, 24.98], [5.895, 0.247, 21.646], [0.838, 8.807, 16.881], [9.986, 2.701, 17.122], [5.087, 6.857, 20.831], [0.825, 1.548, 20.526], [8.28, 1.258, 22.593], [10.017, 8.333, 19.278], [9.542, 9.059, 24.796], [4.028, 9.645, 20.136], [5.62, 8.733, 21.087], [9.477, 6.614, 17.23], [8.175, 2.106, 20.694], [8.008, 8.037, 25.567], [8.295, 6.162, 23.03], [9.158, 5.089, 24.554], [5.675, 1.936, 23.567], [3.64, 5.308, 21.302], [2.698, 2.095, 23.918], [4.878, 5.376, 23.146], [0.796, 9.928, 21.528], [2.313, 5.001, 24.398], [2.962, 10.478, 25.16], [8.467, 8.992, 23.085], [6.37, 3.857, 23.412], [3.701, 5.064, 19.324], [2.608, 1.238, 21.477], [3.267, 9.378, 22.795], [10.241, 6.749, 25.04], [4.157, 8.916, 24.63], [3.35, 0.302, 18.146], [4.541, 1.636, 20.894], [4.615, 3.636, 25.475], [5.476, 10.496, 25.12], [8.003, 3.276, 24.459], [3.995, 3.716, 16.934], [10.492, 7.289, 21.632], [10.002, 5.321, 20.921], [2.365, 7.831, 19.121], [9.369, 1.781, 24.337], [8.431, 5.938, 19.907], [0.19, 0.331, 24.948], [8.184, 9.576, 17.843], [10.257, 9.975, 18.018], [6.812, 0.096, 23.494], [0.824, 6.999, 18.063], [9.029, 3.269, 15.457], [2.861, 7.329, 24.856], [1.671, 0.199, 23.427], [7.484, 8.606, 20.393], [1.277, 6.806, 23.649], [5.782, 8.75, 23.227], [0.362, 1.781, 22.793], [0.034, 5.08, 22.993], [0.819, 8.775, 23.763], [4.749, 3.512, 21.446], [1.456, 0.062, 19.061], [6.538, 6.322, 17.866], [0.625, 5.092, 14.77], [0.945, 2.633, 18.768], [2.38, 4.042, 18.12], [3.662, 1.964, 19.083], [6.964, 0.698, 17.859], [2.905, 0.876, 16.328], [0.713, 5.4, 19.346], [8.311, 9.633, 14.364], [5.237, 5.289, 12.7], [2.017, 5.851, 16.99], [4.256, 6.843, 17.423], [8.472, 2.422, 18.462], [10.444, 1.212, 13.76], [6.359, 1.81, 19.641], [2.935, 4.577, 14.158], [8.095, 7.344, 18.434], [9.877, 3.194, 20.811], [1.622, 10.027, 14.679], [3.313, 2.752, 15.25], [4.704, 1.17, 12.358], [8.563, 1.2, 14.592], [6.301, 4.682, 19.661], [6.399, 4.09, 15.772], [7.574, 6.957, 13.525], [9.978, 0.84, 16.494], [6.995, 5.752, 12.018], [7.126, 1.426, 16.056], [1.27, 3.412, 16.339]]}, "structure_after_r2SCAN": {"cell_angstrom": [10.5, 10.5, 31.0], "elements": "O O O Si O O Si Si O O O O O O Si O O Si Si O O O Si O O Si Si Si Si O O O Si Si O O O O O O O O O Si O Si O O O O O O Si Si Si O Si O Si O Si O O Si O Si Si O O O O O O O Hf Hf O O O Hf O O O Hf O Hf Hf O O O O Hf O Hf O O Hf O Hf O Hf O O Hf O Hf O O O O O O Hf O O O O Hf Hf Hf O O O O O Hf O Hf O O O Hf Hf Hf O O Hf O Hf O O O O O O O Sr O Zr O Zr O O O O O Sr O O O O Zr O Sr Zr Sr Zr Sr Sr O O Zr O O", "tags": "010101000100110001111001111100000010100001110011001100111000000011110011212111122111122221111111211112222122122221112211222111121211211221221121111111111111111111111111111111", "positions_angstrom": [[1.491, 1.993, 9.055], [2.163, 4.228, 10.415], [9.067, 2.102, 5.549], [6.794, 8.719, 10.59], [9.126, 8.83, 7.707], [3.273, 6.789, 13.22], [10.117, 4.784, 8.431], [3.852, 3.66, 6.718], [1.049, 8.034, 7.774], [7.299, 7.18, 10.49], [8.272, 7.332, 5.706], [5.706, 0.946, 8.276], [7.065, 1.946, 10.216], [0.18, 10.186, 9.231], [5.2, 6.271, 7.333], [8.322, 10.027, 5.512], [3.523, 3.583, 8.278], [0.447, 1.114, 9.93], [4.268, 5.49, 13.548], [0.602, 3.396, 12.334], [9.426, 8.174, 12.348], [2.605, 4.09, 5.806], [10.39, 8.672, 8.709], [1.15, 0.863, 11.363], [0.527, 5.958, 11.961], [8.26, 2.407, 11.251], [8.055, 8.46, 13.175], [0.786, 4.534, 11.148], [1.323, 4.971, 6.18], [8.034, 4.657, 5.903], [4.728, 7.453, 6.327], [4.507, 6.543, 8.78], [7.152, 0.854, 9.027], [3.943, 8.838, 6.623], [3.048, 7.647, 10.638], [4.949, 4.838, 6.628], [10.124, 4.661, 10.017], [9.481, 3.463, 7.727], [6.614, 1.457, 5.83], [8.233, 0.871, 7.808], [0.058, 4.29, 5.441], [7.47, 9.907, 9.729], [2.545, 1.653, 13.342], [4.062, 7.959, 9.43], [1.112, 4.947, 7.808], [1.286, 8.006, 6.161], [9.577, 1.926, 10.384], [3.771, 2.1, 10.491], [4.82, 10.1, 6.196], [6.773, 6.34, 7.594], [8.034, 3.997, 11.558], [10.406, 7.717, 10.026], [9.26, 3.594, 6.11], [5.319, 1.043, 6.686], [2.81, 2.918, 9.58], [3.698, 9.371, 12.755], [1.112, 1.835, 12.654], [9.29, 6.03, 7.791], [9.034, 8.709, 6.082], [0.013, 8.662, 5.433], [8.076, 6.075, 6.71], [2.578, 8.879, 5.772], [1.52, 6.485, 5.683], [8.101, 0.973, 6.185], [6.951, 9.158, 12.157], [3.018, 8.059, 12.222], [0.184, 7.551, 11.605], [1.383, 8.322, 12.373], [3.565, 8.89, 8.202], [4.25, 2.17, 6.29], [5.244, 8.784, 10.167], [8.047, 1.643, 12.663], [7.535, 4.916, 24.394], [10.068, 0.198, 19.626], [4.822, 5.154, 24.494], [2.999, 8.276, 20.506], [5.27, 5.697, 14.777], [2.652, 3.629, 21.096], [5.291, 2.346, 14.118], [4.939, 1.251, 24.533], [8.846, -0.198, 24.536], [5.438, 9.205, 17.052], [7.93, 3.322, 21.205], [10.06, 8.57, 20.751], [3.132, 6.461, 21.424], [7.604, 6.844, 23.708], [2.04, 3.11, 22.925], [5.901, 6.866, 24.927], [11.12, 3.034, 24.513], [6.53, -0.207, 21.219], [1.26, 8.737, 16.489], [10.315, 2.691, 16.876], [5.77, 6.372, 20.418], [1.482, 1.319, 20.088], [8.938, 0.844, 22.13], [10.517, 8.06, 18.805], [10.197, 8.624, 24.329], [4.711, 9.182, 19.776], [6.262, 8.255, 20.664], [10.101, 6.349, 16.695], [8.808, 1.79, 20.197], [8.663, 7.602, 25.1], [8.95, 5.727, 22.563], [9.813, 4.653, 24.088], [6.33, 1.5, 23.1], [4.293, 4.81, 20.832], [3.353, 1.66, 23.452], [5.533, 4.941, 22.679], [1.444, 9.517, 21.033], [2.968, 4.566, 23.931], [3.617, 10.043, 24.693], [9.122, 8.557, 22.619], [7.024, 3.422, 22.946], [4.234, 4.833, 18.868], [3.268, 0.831, 20.945], [3.904, 8.927, 22.334], [10.896, 6.313, 24.574], [4.812, 8.48, 24.163], [3.628, -0.414, 17.568], [5.182, 1.054, 20.294], [5.27, 3.201, 25.008], [6.13, 10.061, 24.654], [8.658, 2.841, 23.992], [4.323, 3.43, 16.598], [11.084, 6.932, 21.143], [10.543, 4.996, 20.482], [2.964, 7.907, 18.495], [10.024, 1.346, 23.87], [9.013, 5.657, 19.445], [0.845, -0.104, 24.481], [8.547, 9.16, 17.392], [10.578, 9.83, 17.695], [7.466, -0.339, 23.028], [1.368, 6.921, 17.59], [9.138, 3.075, 15.311], [3.516, 6.894, 24.389], [2.326, -0.236, 22.96], [8.099, 8.224, 19.931], [1.932, 6.371, 23.182], [6.437, 8.315, 22.76], [1.035, 1.342, 22.344], [0.712, 4.688, 22.524], [1.474, 8.34, 23.296], [5.345, 3.002, 20.759], [1.85, -0.07, 18.559], [7.122, 5.954, 17.343], [1.029, 5.196, 14.542], [1.554, 2.497, 18.417], [2.746, 4.014, 17.706], [4.548, 1.078, 18.398], [6.98, -0.045, 17.409], [3.269, 0.561, 15.908], [1.287, 5.292, 18.907], [8.368, 9.531, 14.319], [5.206, 5.33, 12.18], [2.562, 5.786, 16.522], [4.872, 6.714, 16.935], [9.007, 2.849, 18.367], [10.592, 1.135, 13.689], [7.108, 1.113, 19.1], [3.195, 4.317, 13.846], [8.658, 7.002, 17.935], [10.535, 2.868, 20.523], [1.78, 9.917, 14.374], [3.592, 2.494, 14.945], [4.891, 0.936, 12.105], [8.728, 1.103, 14.488], [6.957, 4.315, 19.15], [6.653, 3.786, 15.541], [7.564, 6.903, 13.395], [10.168, 0.786, 16.363], [7.061, 5.73, 11.849], [7.274, 1.173, 15.96], [1.528, 3.363, 15.997]]}, "run_times": ["melt and quench of 2 cells with the learned potential PET-MAD, 64 runs (174 atoms): 2,868 to 5,263 s each on 4 vCPUs (AMD EPYC, Intel Xeon).", "r²SCAN relaxation, 127 runs (174 atoms): 126 to 1,047 s each on 16 vCPUs (AMD EPYC, Intel Xeon).", "HSE06 single point, 4 runs (174 atoms): 421 to 773 s each on 16 vCPUs (AMD EPYC)."]}